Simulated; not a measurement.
{"formula": "CrFeRh2", "space_group": "Pmmm", "property": "altermagnetism and spin splitting", "method": {"name": "r²SCAN", "program": "dft", "known_error": "Its classing of a given order agreed with a second analysis for all 137 antiferromagnets in our tests, so it is as sure as the calculated order and structure."}, "notes": ["In the calculated order, spins are opposed in all of the Cr–Fe pairs at 2.73 Å and in all of the Cr–Cr pairs at 2.73 Å. The real crystal's pattern can be another.", "The remaining notes are on the crystal's structure and ground state.", "r²SCAN puts the magnetic metals Cr, Fe and Co too low in energy beside many of their compounds, so one that has been made can seem unstable, most of all where that element is among its competing phases.", "r²SCAN can give a metal moments that are too large, or that the real one lacks, and can choose the wrong order."], "caution": "The crystal's structure or ground state is in some doubt; see the notes after the results.", "values": {"is_altermagnet": false, "largest_spin_moment_within_a_sphere_μB": 3.23}, "structure": {"cell": {"a": 2.73, "b": 3.561, "c": 5.451}, "sites": [["Cr", "1a", 0, 0, 0], ["Fe", "1c", 0, 0, 0.5], ["Rh", "2t", 0.5, 0.5, 0.2545]], "relaxed_in": "r²SCAN", "starting_structure": "a calculated one from the Alexandria database"}, "ground_state": {"method": "r²SCAN", "program": "dft", "energy_above_hull_meV_per_atom": 35, "magnetic_order": "antiferromagnetic"}, "notes_on_the_results": {"notes": ["It isn't an altermagnet, since a translation takes one spin's atoms to the other's, which makes the two spins' bands the same at every k-point. None of the orders that were searched is one.", "The remaining notes are on the crystal's structure and ground state.", "Another structure of this formula, one from OQMD in space group I4/mmm, lies 15 meV per atom below the crystal."]}}